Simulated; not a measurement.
{"formula": "Sm5Ir2O12", "space_group": "C2/m", "property": "refractive index and optical absorption", "method": {"name": "r²SCAN by independent particles, moved to HSE06's gap, without excitons, local fields, phonons or spin–orbit coupling", "program": "our DFT code", "known_error": "We have no test on magnets or with 4f electrons held in the core, and in our tests on 54 other crystals with direct gaps over 1.2 eV, it missed the refractive index measured below the gap by 3% on average."}, "notes": ["The shift exceeds the gap that it corrects, so the strength of the absorption near the edge is uncertain. Where that absorption is strong, the index is uncertain too, even at long wavelengths. In a magnet one shift for all transitions is crude, and those within an ion's own shell, which colour many such crystals, are missing. If p, d or f levels of Ir form a band edge, spin–orbit coupling mixes them, which can brighten a weak or forbidden transition, though not one that parity forbids. The 4f electrons of Sm are held in the core, so every transition from or to them is missing, and the real crystal can absorb light below these onsets.", "Spin–orbit coupling, which is left out, may change the gap and this spectrum.", "Spin–orbit coupling, which is left out, may lower the onsets.", "The onsets share the error of HSE06's gap. In our one test on a magnet of a 4d or 5d metal HSE06's gap was about 2 eV wider than the measured one, and in 44 magnetic insulators of 3d metals it missed by 0.7 eV on average.", "The remaining notes are on the crystal's structure and ground state.", "Sm is calculated as trivalent, with its 4f electrons held in the core, so their moment and levels are left out. Its PAW file is pslibrary's, regenerated with an added f projector that was set by agreement with VASP.", "Sm's empty 4f level may really lie below the conduction band, and narrow the gap.", "The ground state's values with spin–orbit coupling are our DFT code's without it, plus the changes that VASP finds in r²SCAN, since our DFT code can't add it with our PAW files that hold 4f electrons in the core.", "The magnetic orders were compared without spin–orbit coupling, which is strong on Ir, and can change which is lowest.", "r²SCAN can choose the wrong magnetic order, or give one to a crystal that really has none."], "caution": "Some of these results are doubtful; see the notes after them.", "values": {"refractive_index_at_long_wavelengths": 2.54, "electronic_permittivity": 6.6, "refractive_index_at_589_nm": 1.58, "refractive_index_at_589_nm_by_polarisation": {"along b": 0.4, "at 11° from c": 2.05, "at 28° from a": 2.28}, "birefringence_at_long_wavelengths": 0.937, "birefringence_at_589_nm": 1.885, "abbe_number": null, "onset_of_direct_absorption_at_1_per_μm_eV": 0.95, "onset_above_band_gap_eV": 0.02, "onset_of_direct_absorption_at_10_per_μm_eV": 1.06, "direct_absorption_at_589_nm_per_μm": 9.9, "efficiency_of_an_ideal_solar_cell_0.5_μm_thick_by_direct_absorption_percent": 25.1}, "structure": {"cell": {"a": 12.541, "b": 6.062, "c": 7.366, "beta": 107.07}, "sites": [["Sm", "2a", 0, 0, 0], ["Sm", "4i", 0.3025, 0, 0.1403], ["Sm", "4i", 0.306, 0, 0.6669], ["Ir", "4h", 0, 0.2472, 0.5], ["O", "4i", -0.0002, 0, 0.326], ["O", "4i", 0.4996, 0, 0.6786], ["O", "8j", 0.1526, 0.249, 0.0752], ["O", "8j", 0.1628, 0.2642, 0.5819]], "relaxed_in": "r²SCAN", "starting_structure": "a calculated one from the Alexandria database"}, "ground_state": {"method": "r²SCAN", "program": "our DFT code", "energy_above_hull_meV_per_atom": 0, "magnetic_order_without_4f_moments": "antiferromagnetic"}, "notes_on_the_results": {"notes": ["Every transition is moved up by 0.68 eV, which makes the least direct gap 0.95 eV, as in HSE06. The band gap in HSE06 is 0.93 eV, and without phonons nothing is absorbed between the two. The spectrum's run in our DFT code moved the transitions up by 0.47 eV, and our own script moved them from there to HSE06's direct gap, keeping their dipoles and finding the change in ε₁ by the Kramers–Kronig relation.", "The transition across r²SCAN's least direct gap is weak: its Kane energy 2|p|²/m is 0.02 eV, as a mean over polarisations. That is summed over the 2 transitions within about 0.03 eV of the lowest. No transition at that point up to 3.0 eV higher has a mean Kane energy of 1 eV.", "The polarisations' onsets lie close together: their spread, from where one reaches 1 per μm to where all do, is 0.04 eV.", "Up to 8 eV, the mean ε₂, smoothed by 0.1 eV, has peaks of 8.6 at 1.1 eV, 2.3 at 2.0 eV, 2.5 at 3.4 eV and 2.1 at 4.9 eV.", "Light of 589 nm lies above the direct gap, so the index there is the real part of a complex one, which we haven't tested and which can change fast with the wavelength. The mean index doesn't rise from 656 nm to 486, where it is 2.59 and 2.26, so it has no Abbe number.", "The mean indices, the absorption, its onsets and the efficiency are from n and k averaged over the three principal polarisations, whose permittivities are the eigenvalues of the complex tensor. The electronic permittivity is the mean of those eigenvalues in the static limit, and so needn't be the mean index squared. At 589 nm the three polarisations have indices of 0.40, 2.05 and 2.28, and coefficients 4πk/λ of 26, 3.1 and 0.98 per μm. Where the polarisations differ much, a real film or powder can be far from their mean, depending on its grains' size and orientation. Strong transitions at lower photon energies push at least one polarisation's ε₁ near or below zero there. Local fields and those transitions' lifetimes would move and weaken that resonance, so the values at this wavelength are only rough.", "Sunlight (AM1.5G) offers 51.8 mA/cm² above the band gap of 0.93 eV, of which a film 500 nm thick on a mirror, with no reflection at its front, absorbs 42.8. With only the radiative loss of a perfect absorber with that gap, a film's efficiency would be 25.1%. That is as uncertain as the absorption near the edge.", "At photon energies where a polarisation has a negative ε₁ and an ε₂ under 0.05, it reflects light and hardly absorbs it, so its k counts as zero in the absorption, the onsets and the efficiency.", "HSE06 can hold up moments and open a false gap in a compound of a 4d or 5d metal that is really a metal, as many ruthenates and molybdates are.", "The HSE06 gap to which the spectrum is moved is itself unsure. Another state of the electrons lies only 0.6 meV per atom above the one that is taken, and has a gap of about 0.7 eV, so the shift hangs on a very small difference in energy.", "The remaining notes are on the crystal's structure and ground state.", "The ground state's band edges weren't searched for again with spin–orbit coupling, so its gap with that may be too wide.", "Without a U, the gap in r²SCAN of a compound with moments on an open d shell can be several times too narrow."]}, "run_times": {"this_property": ["Our DFT code, HSE06 single point with band energies, 3 runs (38 atoms, 18 k-points, bands at 7 k-points, spin-polarised): 26 to 36 min each on 32 vCPUs (Intel Xeon), summing to 89 min.", "Our DFT code, PBEsol+U single point, 5 runs (38 atoms, 6 k-points, spin-polarised): 40 s to 2.9 min each on 4 vCPUs (Intel Xeon), summing to 6.8 min.", "Our DFT code, PBEsol+U single point, 3 runs (38 atoms, 6 k-points, spin-polarised): 48 s to 2.7 min each on 16 vCPUs (Intel Xeon), summing to 4.8 min.", "Our DFT code, PBEsol+U search for the lowest filling of the orbitals (38 atoms, 6 k-points, spin-polarised, light settings): 5.8 min on 4 vCPUs (Intel Xeon).", "Our DFT code, r²SCAN single point with independent-particle optics (38 atoms, 192 k-points, 345 bands, k·p interpolation between the k-points, spin-polarised): 10 min on 16 vCPUs (Intel Xeon).", "Our DFT code, r²SCAN single point with independent-particle optics (38 atoms, 192 k-points, 1 k-point for the optics, 114 empty bands, spin-polarised): 9.9 min on 16 vCPUs (Intel Xeon).", "Together these used 55 vCPU-hours.", "Of these, the runs added for a hybrid functional (methods run: HSE06, PBEsol+U) used 50 vCPU-hours.", "Of these, the runs added for an absorption spectrum (methods run: r²SCAN) used 5.3 vCPU-hours.", "A calculation may also rest on runs that weren't added for it."]}}